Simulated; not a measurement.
{"formula": "Nb2Pd8Ge", "space_group": "Immm", "property": "relaxed structure and formation energy", "method": {"name": "r²SCAN", "program": "dft", "known_error": "On alloys and other crystals with few anions or none in our tests, it missed measured formation enthalpies by 0.05 eV per atom and volumes by 1.5% on average. Its competing phases and elements may have used any of our builds. Put on one zero, their energies agreed within 0.13 meV per atom in nine of ten, but about one magnetic run in fifty ended in another state."}, "notes": ["A learned potential took the relaxation's first steps, and DFT finished it. No distortion of lower symmetry was looked for, except any that an order of spins or orbitals brings, so the crystal may be unstable against one.", "The hull is built from a list of measured and predicted phases of these elements, in the same method. Most of those were relaxed by a learned potential and then loosely by DFT, which in a few left the potential's cell as it was.", "In our tests the cohesive energies of 22 transition metals missed by 0.4 eV per atom on average, and a compound carries its elements' errors in proportion.", "The states at the Fermi level are averaged over about 0.1 eV.", "A label such as Pd1 counts that element's sites, in the structure's order.", "The formation energy is relative to bcc Nb, fcc Pd (ferromagnetic in r²SCAN, unlike the real metal; the moments lower that metal by about 10 meV per Pd atom) and diamond Ge.", "Our list of phases has no other structure of this formula, so none was compared."], "values": {"formation_energy_eV_per_atom": -0.385, "energy_above_hull_meV_per_atom": 78, "cohesive_energy_eV_per_atom": 4.89, "band_gap_eV": 0.0, "states_at_fermi_level_per_eV_per_atom": 0.42, "unenhanced_sommerfeld_coefficient_mJ_per_K2_per_mol_of_atoms": 0.98, "density_g_per_cm3": 10.68, "volume_Å3_per_atom": 15.68, "magnetic_order": "none", "dimensions_of_bonding": 3, "is_polar": false, "nearest_neighbours_Å": {"Pd–Ge": 2.36, "Pd–Pd": 2.67, "Nb–Pd": 2.74}, "neighbours": {"Nb": "12 Pd at 2.74 to 2.91 Å [anticuboctahedron]", "Pd1": "2 Ge at 2.69 Å, 8 Pd at 2.77 to 2.93 Å and 2 Nb at 2.91 Å", "Pd2": "8 Pd (2 at 2.72, 4 at 2.80 and 2 at 2.89 Å) and 4 Nb at 2.82 Å [anticuboctahedron]", "Pd3": "1 Ge at 2.36 Å, 7 Pd at 2.67 to 2.96 Å and 3 Nb (2 at 2.74 and 1 at 2.76 Å)", "Ge": "8 Pd (4 at 2.36 and 4 at 2.69 Å) [cube]"}, "shortest_distances_of_other_pairs_Å": {"Nb–Nb": 3.96}, "lowest_mixture_of_other_formulas": [{"formula": "NbPd3", "space_group": "Pmmn", "share_of_atoms": 0.727, "formation_energy_eV_per_atom": -0.442, "structure_is_from": "the Materials Project"}, {"formula": "Pd2Ge", "space_group": "P-62m", "share_of_atoms": 0.273, "formation_energy_eV_per_atom": -0.522, "structure_is_from": "the Materials Project"}], "energy_above_that_mixture_meV_per_atom": 78}, "structure": {"cell": {"a": 4.562, "b": 5.629, "c": 13.437}, "sites": [["Nb", "4i", 0, 0, 0.1903], ["Pd", "4g", 0, 0.2456, 0], ["Pd", "4j", 0.5, 0, 0.3131], ["Pd", "8l", 0, 0.2632, 0.3632], ["Ge", "2c", 0.5, 0.5, 0]], "relaxed_in": "r²SCAN", "before_relaxation": {"source": "a calculated one from the Alexandria database", "space_group": "Immm", "cell": {"a": 4.6, "b": 5.681, "c": 13.567}, "sites": [["Nb", "4i", 0, 0, 0.1901], ["Pd", "4g", 0, 0.2452, 0], ["Pd", "4j", 0.5, 0, 0.3133], ["Pd", "8l", 0, 0.2632, 0.363], ["Ge", "2c", 0.5, 0.5, 0]]}}, "notes_on_the_results": {"notes": ["No lower state came from starting with parallel or opposed spins."]}, "run_times": {"relaxation_and_ground_state": ["The learned potential PET-MAD, first guess at the structure, which DFT may not use (11 atoms): 12 s on 4 vCPUs (AMD EPYC).", "r²SCAN single point, 9 runs (11 atoms): from 12 s to 41 s (both of those: 200 k-points, spin-polarised, light settings) on 4 vCPUs, summing to 3.2 min.", "r²SCAN single point, 4 runs (22 atoms, spin-polarised, light settings): from 8 s (100 k-points) to 45 s (120 k-points) on 16 vCPUs, summing to 77 s.", "r²SCAN relaxation (11 atoms, 240 k-points, 5 steps): 5 s on 16 vCPUs (AMD EPYC).", "r²SCAN single point with band energies (11 atoms, 240 k-points, bands at 210 k-points): 13 s on 16 vCPUs (AMD EPYC).", "Together these used 39 vCPU-minutes."]}}